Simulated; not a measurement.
{"formula": "NaTl2RhF6", "space_group": "Fm-3m", "property": "lattice thermal conductivity", "of": {"temperature_K": 600}, "method": {"name": "the phonons' Boltzmann equation with three-phonon, four-phonon and isotope scattering, and wave-like tunnelling between branches, on forces from r²SCAN", "program": "The DFT code, phono3py 4.13 and FourPhonon 1.3, with our own scripts for the force constants", "known_error": "In our tests near 300 K, some in PBEsol, crystals that were too anharmonic for this method or had imaginary modes came out at 0.3 to 4 times the measured value."}, "notes": ["Wavevectors q are in the reciprocal axes of the conventional cell.", "The vibrations are calculated without spin–orbit coupling, which can shift them with such heavy atoms.", "The remaining notes are on the crystal's structure and ground state.", "In our tests on compounds of Rh, Ir, Pd, Pt or Au with oxygen or a halogen, the gap in r²SCAN was typically 30 to 50% narrower than HSE06's, which may itself be too wide.", "With spin–orbit coupling a gap in r²SCAN is usually too narrow, so it needn't be nearer the real one than the gap without."], "caution": "Some of these results are doubtful; see the notes after them.", "structure": {"cell": {"a": 8.484}, "sites": [["Na", "4a", 0, 0, 0], ["Tl", "8c", 0.25, 0.25, 0.25], ["Rh", "4b", 0.5, 0.5, 0.5], ["F", "24e", 0.2657, 0, 0]], "relaxed_in": "r²SCAN", "starting_structure": "a measured one from the Crystallography Open Database"}, "values": {"conductivity_W_per_m_K": null}, "ground_state": {"method": "r²SCAN", "program": "dft", "energy_above_hull_meV_per_atom": 0, "magnetic_order": "none"}, "notes_on_the_results": {"notes": ["The conductivity isn't settled, since at 600 K the calculated widths of its phonons are on average 32.7% of their frequencies, counting none as over 100%, and we trust this perturbation theory only up to 8%. Without four-phonon scattering, whose calculated rates are unsure once they are so high, the mean width would be 6.6%. The fitted force constants give no imaginary phonon.", "The solution itself came to 0.56 W/(m K), as a mean over directions. That and the figures below may be far off, and count as no values. In our tests, crystals that were too anharmonic mostly came out at 0.4 to 0.9 times their measured conductivities, but CuI at 4 times. The force constants were fitted to the forces in 52 randomly displaced supercells, with Born charges found by perturbation theory with r²SCAN.", "The heat capacity is 2.62 MJ/(m³ K). In displacements as large as classical thermal motion's, the cubic forces are 27% of the harmonic ones. The strongest bonds set that figure, which says little of a loosely held atom. Over all the modes, most of which carry little heat, the phonons' widths are on average 32.7% of their frequencies, and would be 6.6% without four-phonon scattering. Four-phonon collisions make 53% of the scattering of those that carry the heat.", "Half of the heat is carried by phonons below 34 cm⁻¹, and nine tenths below 241, in a spectrum that reaches 546 and whose widest gap runs from 283 to 491. Half is carried by free paths of over 0.87 nm, in modes that hold 1.2% of the heat capacity. Half is carried by phonons that are faster than 1.5 km/s, and half by those that live longer than 0.94 ps. These medians follow whichever modes still carry the heat, so more scattering can raise them.", "By frequency, in steps of 50 cm⁻¹ from zero, the shares of the heat are 59, 11, 5, 8, 9 and 5%, with 3% above 300. By branch, counted from the lowest at each wavevector, the first 6 carry 17, 20, 21, 1, 1 and 4%, and the other 24 together 37%.", "These are the 8 modes with the largest shares of the heat on this mesh of 729 wavevectors, each with its number of equivalent wavevectors, its frequency, speed and lifetime, and their joint share: branch 3 at q = (1/9, 1/9, 1/9), ×8, 24 cm⁻¹, 3.0 km/s, 3.5 ps, 9.9%; branch 1 at q = (1/9, 1/9, 1/9), ×8, 14 cm⁻¹, 1.7 km/s, 7.3 ps, 6.9%; branch 2 at q = (1/9, 1/9, 1/9), ×8, 14 cm⁻¹, 1.7 km/s, 7.3 ps, 6.9%; branch 3 at q = (2/9, 0, 0), ×6, 30 cm⁻¹, 3.0 km/s, 2.8 ps, 5.6%; branch 2 at q = (1/3, 1/9, 1/9), ×24, 23 cm⁻¹, 1.4 km/s, 2.3 ps, 3.1%; branch 2 at q = (2/9, 2/9, 0), ×12, 23 cm⁻¹, 1.5 km/s, 3.2 ps, 2.6%; branch 3 at q = (2/9, 2/9, 0), ×12, 38 cm⁻¹, 2.4 km/s, 1.0 ps, 2.2%; branch 1 at q = (1/3, 1/9, 1/9), ×24, 22 cm⁻¹, 1.3 km/s, 1.9 ps, 2.2%. The modes nearest Γ also stand for the longer waves that the mesh misses, so their shares, and those of the lowest frequencies, depend on the mesh. The four-phonon rates are sampled at random, so the lifetime and share of a mode that is scattered mostly that way can be far off.", "It would be 63% higher without four-phonon scattering, the same with one isotope of each element, and the same by relaxation times. Tunnelling between modes gives 70% of it, or 0.39 W/(m K), which is left out of the shares of the heat above. Our own correction for the longest sound waves, which phono3py's mesh samples poorly, gives 5% of the conductivity. In grains of 100 nm, whose walls scatter every phonon, it is 0.55 W/(m K), or 98% as much. Of the heat in those grains, tunnelling aside, half is carried below 38 cm⁻¹ and nine tenths below 243, and the lowest three branches carry 55%. Tunnelling isn't calculated again for the mean values without four-phonon scattering, with one isotope of each element and in grains, but is held at 0.39 W/(m K).", "By the fitted force constants, the lowest optical mode at Γ is 47 cm⁻¹, with 100% of its kinetic energy on Tl; and the lowest mode of the waves that double the cell, at X, is 33 cm⁻¹, moving the atoms mostly along the wavevector, with 100% of its kinetic energy on Tl. Under 40 cm⁻¹ the fit can be off by tens of cm⁻¹, and can hide a weak instability.", "At 600 K its phonons are strongly damped. Heat then also shifts their frequencies, which is left out, and can change the value by a third or more.", "A separate calculation of its harmonic spectrum, by frozen waves, found no imaginary mode at its own wavevectors."]}, "run_times": {"this_property": ["Drawing of randomly displaced supercells: 1 s on 4 vCPUs (Intel Xeon).", "r²SCAN single point, 46 runs: from 9 s (30 atoms, 4 k-points) to 23 s (50 atoms, 4 k-points) on 4 vCPUs (AMD EPYC), summing to 13 min.", "r²SCAN single point, 10 runs (50 atoms): from 8 s (2×2×2 k-mesh) to 16 s (12 k-points) on 16 vCPUs (AMD EPYC), summing to 1.8 min.", "r²SCAN DFPT permittivity and Born charges with their ground state (10 atoms, 5×5×5 k-mesh, further k-points of its own for the field's response): 17 s on 4 vCPUs (AMD EPYC).", "phono3py and FourPhonon, phonon Boltzmann transport with three-phonon scattering and randomly sampled four-phonon processes, after a fit of force constants to given forces (10 atoms, 729 three-phonon q-points): 49 s on 16 vCPUs (AMD EPYC).", "Together these used 94 vCPU-minutes."]}}